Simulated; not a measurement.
{"series": "Capture at the levels of Mg_C–C_i in diamond", "what_changes": "the charge", "about": "These values are gathered from the members' own records, and the series may have further members that aren't given here. A pair of members is compared in the methods that have both. The methods disagree on it if two put it in opposite orders, each by more than any stated margin, and it's otherwise too close to tell if one is within that margin. Signs are counted likewise. A percentage is null where the mean size is within the margin. Agreement between methods doesn't show that they're right.", "quantities": [{"quantity": "the level above the valence band, in eV", "methods_and_checks": ["DFT, in supercells of 120 to 224 sites, with the screened hybrid HSE06, r²SCAN with 1/ε∞ of exact exchange (DD-r²SCAN), the middle-range hybrid HISS and plain r²SCAN. Each has its own band edges and its own curves, along the line between the two charges' minima. A small v is a vacancy. HSE06's levels passed their lab check, missing 55 measured ones, mostly in Si, Ge and GaN, by 0.13 eV on average (10% of the gap), while HISS's and r²SCAN's failed it. HSE06's differences within a host missed by 0.14 eV, nearly their own mean size, its only three in oxides were about 0.4 eV too shallow, and no gate oxide or silicon nitride was checked."], "members": [{"member": "(+2/+1)", "note": "Its own record has further notes. In Mg_C–C_i(+2), Mg has left its site. In Mg_C–C_i(+1), Mg has left its site.", "HSE06": 2.31, "DD-r²SCAN": 2.36, "HISS": 2.67, "r²SCAN": 1.73}, {"member": "(+1/0)", "note": "0 is never the stable charge if another defect of the same atoms counts at +1. Its own record has further notes. In Mg_C–C_i(+1), Mg has left its site. In Mg_C–C_i(0), Mg has left its site.", "HSE06": 3.01, "DD-r²SCAN": 3.22, "HISS": 3.43, "r²SCAN": 2.54}, {"member": "(-1/-2)", "HSE06": 4.48, "DD-r²SCAN": 4.72, "HISS": 5.02, "r²SCAN": 3.96}], "agreement": {"margin": 0.03, "all methods": {"on_each_member's_sign": {"agree": 3, "disagree": 0}, "on_each_pair's_order": {"agree": 3, "disagree": 0}}, "DD-r²SCAN against HSE06": {"on_each_member's_sign": {"agree": 3, "disagree": 0}, "on_each_pair's_order": {"agree": 3, "disagree": 0}, "mean_difference": 0.167, "mean_absolute_difference_as_percent_of_the_mean_size": 5.1, "mean_absolute_difference_in_changes_between_members_as_percent_of_their_mean_size": 8.8}, "HISS against HSE06": {"on_each_member's_sign": {"agree": 3, "disagree": 0}, "on_each_pair's_order": {"agree": 3, "disagree": 0}, "mean_difference": 0.44, "mean_absolute_difference_as_percent_of_the_mean_size": 13.5, "mean_absolute_difference_in_changes_between_members_as_percent_of_their_mean_size": 8.3}, "r²SCAN against HSE06": {"on_each_member's_sign": {"agree": 3, "disagree": 0}, "on_each_pair's_order": {"agree": 3, "disagree": 0}, "mean_difference": -0.523, "mean_absolute_difference_as_percent_of_the_mean_size": 16.0, "mean_absolute_difference_in_changes_between_members_as_percent_of_their_mean_size": 5.1}}}, {"quantity": "the mean of the two charges' relaxation energies, in eV", "methods_and_checks": ["DFT, in supercells of 120 to 224 sites, with the screened hybrid HSE06, r²SCAN with 1/ε∞ of exact exchange (DD-r²SCAN), the middle-range hybrid HISS and plain r²SCAN. Each has its own band edges and its own curves, along the line between the two charges' minima. A small v is a vacancy. These missed their lab check: 20 in HSE06, mostly in GaN, were too large by 0.17 eV on average (53% of their mean), as an offset and not a factor, though changes within a host were good to 28%."], "members": [{"member": "(+2/+1)", "note": "Its own record has further notes. In Mg_C–C_i(+2), Mg has left its site. In Mg_C–C_i(+1), Mg has left its site.", "HSE06": 1.42, "DD-r²SCAN": 1.45, "HISS": 1.66, "r²SCAN": 1.25}, {"member": "(+1/0)", "note": "0 is never the stable charge if another defect of the same atoms counts at +1. Its own record has further notes. In Mg_C–C_i(+1), Mg has left its site. In Mg_C–C_i(0), Mg has left its site.", "HSE06": 0.39, "DD-r²SCAN": 0.4, "HISS": 0.45, "r²SCAN": 0.34}, {"member": "(-1/-2)", "HSE06": 0.08, "DD-r²SCAN": 0.08, "HISS": 0.08, "r²SCAN": 0.08}], "agreement": {"margin": 0.03, "all methods": {"on_each_member's_sign": {"agree": 3, "disagree": 0}, "on_each_pair's_order": {"agree": 3, "disagree": 0}}, "DD-r²SCAN against HSE06": {"on_each_member's_sign": {"agree": 3, "disagree": 0}, "on_each_pair's_order": {"agree": 3, "disagree": 0}, "mean_difference": 0.0133, "mean_absolute_difference_as_percent_of_the_mean_size": 2.1, "mean_absolute_difference_in_changes_between_members_as_percent_of_their_mean_size": 2.2}, "HISS against HSE06": {"on_each_member's_sign": {"agree": 3, "disagree": 0}, "on_each_pair's_order": {"agree": 3, "disagree": 0}, "mean_difference": 0.1, "mean_absolute_difference_as_percent_of_the_mean_size": 15.9, "mean_absolute_difference_in_changes_between_members_as_percent_of_their_mean_size": 17.9}, "r²SCAN against HSE06": {"on_each_member's_sign": {"agree": 3, "disagree": 0}, "on_each_pair's_order": {"agree": 3, "disagree": 0}, "mean_difference": -0.0733, "mean_absolute_difference_as_percent_of_the_mean_size": 11.6, "mean_absolute_difference_in_changes_between_members_as_percent_of_their_mean_size": 12.7}}}, {"quantity": "the classical barrier to capturing an electron, in eV, where the level is in the gap and the curves give one under 2.5", "methods_and_checks": ["DFT, in supercells of 120 to 224 sites, with the screened hybrid HSE06, r²SCAN with 1/ε∞ of exact exchange (DD-r²SCAN), the middle-range hybrid HISS and plain r²SCAN. Each has its own band edges and its own curves, along the line between the two charges' minima. A small v is a vacancy. These missed their lab check: half of 16 in HSE06 were 0.12 to 2.3 eV where the measured activation energy is under 0.09, so a high one doesn't show that the real capture is slow."], "members": [{"member": "(+2/+1)", "note": "Its own record has further notes. In Mg_C–C_i(+2), Mg has left its site. In Mg_C–C_i(+1), Mg has left its site. HSE06's is not found, as the level stops moving."}, {"member": "(+1/0)", "note": "0 is never the stable charge if another defect of the same atoms counts at +1. Its own record has further notes. In Mg_C–C_i(+1), Mg has left its site. In Mg_C–C_i(0), Mg has left its site. HSE06's is 1.6 to 2.4, by where the extension begins. HISS's and r²SCAN's rest on an extended curve. In HSE06 the range of the electron's barrier includes an extension from a point at which two orbitals seem to mix, which tends to be too high."}, {"member": "(-1/-2)"}]}]}